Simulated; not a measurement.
{"formula": "Y4PI5", "space_group": "C2/m", "property": "electric field gradients and quadrupole couplings", "method": {"name": "r²SCAN+rVV10", "program": "dft", "known_error": "In our tests on 74 crystals, 83 quadrupole couplings of various elements lay typically 10% from the measured ones, and within 25% four times in five, though small ones can be far off."}, "notes": ["The gradients are for atoms at rest. Vzz is the tensor's principal value of largest size. A coupling is the size of eQVzz/h, for the isotope's tabulated quadrupole moment Q (Stone, IAEA, INDC(NDS)-0833, 2021). A site's number counts its element's sites in the structure's order.", "Spin–orbit coupling is left out, which can move the gradients at and beside I. In our tests it moved some heavy elements' by next to nothing, and Bi's in Bi₂Se₃ by over half."], "caution": "Some of these results are doubtful; see the notes after them.", "structure": {"cell": {"a": 18.702, "b": 4.113, "c": 8.59, "beta": 103.13}, "sites": [["Y", "4i", 0.1443, 0, 0.0731], ["Y", "4i", 0.5, 0, 0.2064], ["P", "2a", 0, 0, 0], ["I", "2c", 0, 0, 0.5], ["I", "4i", 0.3283, 0, 0.1781], ["I", "4i", 0.3319, 0, 0.6554]], "relaxed_in": "r²SCAN+rVV10", "starting_structure": "a calculated one from the Alexandria database"}, "values": {"sites": {"Y1": {"Vzz_1e21_V_per_m2": -1.85, "asymmetry": 0.35}, "Y2": {"Vzz_1e21_V_per_m2": 3.36, "asymmetry": 0.45}, "P": {"Vzz_1e21_V_per_m2": -1.16, "asymmetry": 0.96}, "I1": {"Vzz_1e21_V_per_m2": -26.0, "asymmetry": 0.45, "Vzz_axis": "at 89° to its shortest bond (to Y)", "isotope": "127I", "quadrupole_coupling_size_MHz": 432, "highest_NQR_line_MHz": 125}, "I2": {"Vzz_1e21_V_per_m2": 10.8, "asymmetry": 0.24, "Vzz_axis": "along a (towards a neighbouring Y)", "isotope": "127I", "quadrupole_coupling_size_MHz": 180, "highest_NQR_line_MHz": 53.5}, "I3": {"Vzz_1e21_V_per_m2": 4.8, "asymmetry": 0.02, "Vzz_axis": "at 50° to its shortest bond (to Y)", "isotope": "127I", "quadrupole_coupling_size_MHz": 79.8, "highest_NQR_line_MHz": 23.9}}}, "ground_state": {"method": "r²SCAN+rVV10", "program": "dft", "energy_above_hull_meV_per_atom": 6, "magnetic_order": "none"}, "notes_on_the_results": {"notes": ["By Löwdin's projections, I1's p orbital along the axis of Vzz holds 1.91 electrons, and the two across it 1.73 each on average; I2's p orbital along the axis of Vzz holds 1.71 electrons, and the two across it 1.77 each on average; I3's p orbital along the axis of Vzz holds 1.74 electrons, and the two across it 1.76 each on average. These counts move charge from anions to cations, so they compare only between sites with like neighbours, and to about 0.03 electron. In our tests an imbalance of under 0.2 electron followed the gradient poorly.", "At Y1, Y2 and P, a coarser mesh of k-points may change the gradient by up to a quarter, or by 0.04 × 10²¹ V/m² where it is small.", "Where the asymmetry is near 1, Vzz's sign and axis say little."]}, "run_times": {"this_property": ["r²SCAN+rVV10 single point with electric field gradients, 2 runs (10 atoms): 37 s (648 k-points) and 72 s (1,280 k-points) on 16 vCPUs (Intel Xeon).", "r²SCAN+rVV10 single point (10 atoms, 288 k-points): 29 s on 16 vCPUs (Intel Xeon).", "Together these used 37 vCPU-minutes."]}}